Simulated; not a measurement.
{"formula": "C7H6BNO3", "space_group": "P2_1/c", "property": "band gap", "method": {"name": "HSE06, without phonons or spin–orbit coupling, but for the values that name the coupling", "program": "dft", "known_error": "In our tests on crystals of molecules or rare-gas atoms, HSE06's gap was 2 to 4.6 eV narrower than our G₀W₀'s and 3.8 narrower than one measured band gap, though 0.3 above one edge of absorption."}, "notes": ["HSE06's band edges were sought on its k-mesh, at points where the ground state's bands lie at or near their edges, and where its own levels pointed to a narrower gap. So a place that symmetry doesn't fix is usually taken from those bands, and is only rough.", "Coordinates of k are in the reciprocal axes of the conventional cell."], "values": {"band_gap_eV": 4.45, "gap_type": "indirect, but nearly direct", "valence_top_at": "zone-boundary point k = (0, 0.5, 0)", "conduction_bottom_at": "near k = (0, 0.31, 0)", "least_direct_gap_eV": 4.47, "least_direct_gap_at": "near k = (0, 0.33, 0)", "band_gap_with_spin_orbit_eV": 4.45}, "structure": {"cell": {"a": 8.817, "b": 6.277, "c": 12.893, "beta": 109.52}, "sites": [["C", "4e", 0.0713, 0.0873, 0.3881], ["C", "4e", 0.1231, 0.0392, 0.2997], ["C", "4e", 0.1236, 0.2283, 0.949], ["C", "4e", 0.2231, 0.1784, 0.2696], ["C", "4e", 0.2265, 0.0872, 0.9213], ["C", "4e", 0.273, 0.1345, 0.8297], ["C", "4e", 0.3707, 0.5195, 0.2946], ["H", "4e", -0.0114, 0.5194, 0.9084], ["H", "4e", 0.0845, 0.6069, 0.7537], ["H", "4e", 0.083, 0.1901, 0.0174], ["H", "4e", 0.2629, 0.1417, 0.2007], ["H", "4e", 0.3232, 0.7017, 0.1193], ["H", "4e", 0.4933, 0.6943, 0.8344], ["B", "4e", 0.2963, 0.6147, 0.488], ["O", "4e", 0.2667, 0.6706, 0.5801], ["O", "4e", 0.3997, 0.7419, 0.4536], ["O", "4e", 0.4013, 0.5016, 0.2062], ["N", "4e", 0.4271, 0.6903, 0.3572]], "relaxed_in": "r²SCAN+rVV10", "starting_structure": "a measured one from the Crystallography Open Database"}, "ground_state": {"method": "r²SCAN+rVV10", "program": "dft", "energy_above_hull_meV_per_atom": 315, "band_gap_eV": 3.5, "magnetic_order": "none"}, "notes_on_the_results": {"notes": ["At their nearest, the two edges' k-points lie 0.19 Å⁻¹ apart.", "Spin–orbit coupling doesn't change the gap in r²SCAN on this structure, and so is taken not to change HSE06's."]}, "run_times": {"this_property": ["HSE06 single point with band energies (72 atoms, 12 k-points, bands at 7 k-points): 53 s on 32 vCPUs (Intel Xeon).", "r²SCAN single point, 2 runs (72 atoms): 7 s (18 k-points) and 62 s (60 k-points) on 16 vCPUs.", "r²SCAN single point with band energies, 3 runs (72 atoms, 18 k-points): from 7 s (bands at 8 k-points) to 18 s (bands at 54 k-points) on 16 vCPUs (AMD EPYC), summing to 35 s.", "r²SCAN+SOC single point with band energies (72 atoms, 18 k-points, with a search for the band edges over many further k-points): 26 s on 16 vCPUs (AMD EPYC).", "Together these used 63 vCPU-minutes.", "Of these, the runs added for a study of the band edges with spin–orbit coupling (methods run: r²SCAN, r²SCAN+SOC) used 35 vCPU-minutes.", "A calculation may also rest on runs that weren't added for it."]}}